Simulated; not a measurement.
{"formula": "Nb6InAl", "space_group": "Pm-3", "property": "electric field gradients and quadrupole couplings", "method": {"name": "r²SCAN", "program": "dft", "known_error": "In our tests on 74 crystals, 83 quadrupole couplings of various elements lay typically 10% from the measured ones, and within 25% four times in five, though small ones can be far off."}, "notes": ["The gradients are for atoms at rest. Vzz is the tensor's principal value of largest size. A coupling is the size of eQVzz/h, for the isotope's tabulated quadrupole moment Q (Stone, IAEA, INDC(NDS)-0833, 2021).", "Spin–orbit coupling is left out, which can move the gradients at and beside In. In our tests it moved some heavy elements' by next to nothing, and Bi's in Bi₂Se₃ by over half."], "structure": {"cell": {"a": 5.245}, "sites": [["Nb", "6f", 0.2594, 0, 0.5], ["In", "1a", 0, 0, 0], ["Al", "1b", 0.5, 0.5, 0.5]], "relaxed_in": "r²SCAN", "starting_structure": "a calculated one, made by putting other elements into a structure from the Materials Project or the Crystallography Open Database and relaxing it with the learned potential PET-OMat"}, "values": {"sites": {"Nb": {"Vzz_1e21_V_per_m2": 12.5, "asymmetry": 0.32, "Vzz_axis": "along ⟨100⟩ (towards a neighbouring Nb)", "isotope": "93Nb", "quadrupole_coupling_size_MHz": 96.8, "highest_NQR_line_MHz": 16.0}, "In": {"Vzz_1e21_V_per_m2": 0.0}, "Al": {"Vzz_1e21_V_per_m2": 0.0}}}, "ground_state": {"method": "r²SCAN", "program": "dft", "energy_above_hull_meV_per_atom": 36, "magnetic_order": "none"}, "notes_on_the_results": {"notes": ["By Löwdin's projections, Nb's d orbitals hold 4.35 electrons, and dxy + dx²−y² − (dxz + dyz)/2 − dz² is −0.14, with z along the axis of Vzz. These counts move charge from anions to cations, so they compare only between sites with like neighbours, and to about 0.03 electron. A positive imbalance makes Vzz more positive, but uneven p orbitals, which aren't counted, often outweigh it."]}, "run_times": {"this_property": ["r²SCAN single point with electric field gradients (8 atoms, 2,662 k-points): 9 s on 16 vCPUs (AMD EPYC).", "r²SCAN single point with electric field gradients (8 atoms, 1,372 k-points): 11 s on 4 vCPUs (AMD EPYC).", "r²SCAN single point (8 atoms, 686 k-points): 12 s on 4 vCPUs (AMD EPYC).", "Together these used 3.9 vCPU-minutes."]}}